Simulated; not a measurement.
{"compound": "Ta(C5H7N2)5", "formula": "C25H35N10Ta", "g_per_mol": 656.6, "ligands_with_charges_guessed_from_their_bond_lengths": {"C5H7N2": "Cc1cc(C)[n-]n1, bound 2 by 1 N, 3 by 2 N"}, "crystal": "The start is a measured structure (at 293 K, Ilia A. Guzei et al., 1997, doi:10.1021/ic970185j; COD 4323400). As it's used here, it's in P2_1/c and is made of molecules, with 4 C25H35N10Ta in a primitive cell.", "method": "Plane-wave PAW DFT in VASP 6.6.1, at 520 eV, without spin–orbit coupling. rev-vdW-DF2 relaxed the crystal, with its cell and in its starting symmetry unless a mode at Γ proved clearly unstable, and the free molecule. r²SCAN-D4, r²SCAN+rVV10 and, in all but the dearest crystals, PBE0-D4 are single points on those structures. The compound is taken to stay this crystal and to evaporate whole: melting, other crystal forms, the loss of a ligand and decomposition weren't calculated, so a value doesn't show that it can be sublimed. Each molecule is in a cube that keeps it over 9 Å from its images, with a dipole correction. The crystal's k-mesh is 2×2×1 for its energies, in a primitive cell of 12.3×13.5×17.1 Å, and repeats over at least 10.5 Å for its relaxation. PBE0's exact exchange is cut off at 7 Å in both phases. No larger or smaller molecule was tried in the vapour. Its vibrations weren't calculated, so it has no vapour pressure, and the crystal's stability is untested.", "known_errors": ["In a check against measurements, rev-vdW-DF2 met our marks for enthalpies and temperatures, but missed our mark for changes between like compounds. They're mostly halides, carbonyls, cyclopentadienyls and β-diketonates, with no amide or alkoxide. Some vibrations, single points and gases' shapes were redone after its first scores.", "On 69 measured crystals the enthalpy's mean error was 13% in rev-vdW-DF2, 13% in r²SCAN-D4, 19% in r²SCAN+rVV10 and 11% in PBE0-D4, with biases of +8%, +3%, +17% and +3%. Part of that is the measurements', as two of one compound differ by 13% on average, in the 39 that have several. In rev-vdW-DF2 the change between 92 like pairs was off by 14 kJ/mol (81% of its mean size), with the right sign in 40 of the 53 changes of 10 kJ/mol or more.", "On 29, the kelvins at which a measured pressure is reached were off by 8%, 12%, 8% and 12%, in that order of methods, and the pressures by a mean 1.0, 1.6, 1.0 and 1.7 powers of ten. For the 16 metal-organics, hypothetical packings included, log10 of the calculated pressure over the measured one averaged +1.2, +1.9, +0.1 and +2.4, and 9 M(acac)3's entropies of sublimation were 12 to 20% too high, which r²SCAN+rVV10's high enthalpies offset.", "Hypothetical packings were off by 24% in 25 enthalpies and 15% in 6 temperatures, in rev-vdW-DF2. The worst temperature, ZrBr4's, was off by -44%.", "A second DFT program, our DFT code, repeated 44 early crystals' static energies on the same structures. It differed by a mean 1.5% in r²SCAN+rVV10, but was always lower in rev-vdW-DF2: by 4 to 7% for compounds with carbon, and by up to 18% for halides.", "In small crystals, 680 eV (six tested) or finer grids (five) moved the static energies by 0.6% at most. Another 3 Å on the least vacuum and the mesh's least repeat (eleven) moved them by up to 0.3%, or 2% in SbI3. A larger cell for the vibrations moved six crystals' entropies by up to 1.6%, and their lowest optical modes by up to 7%, but in 39 whose first cell had forces of over 0.04 eV/Å it moved the entropy by up to 6%, and in 17 of those a low mode by 10 to 58%. ", "For a random 30 early molecules of over 35 atoms, a longer search of the gas's shapes, from another seed, gained at most 0.6 kJ/mol (0.3% of the static energy). "], "spin": {"net_unpaired_electrons": "0", "about": "No other spin of the crystal's own molecule was calculated."}, "sublimation": [{"change": "Ta(C5H7N2)5, crystal → Ta(C5H7N2)5, gas", "static_energy_kJ_per_mol": {"rev-vdW-DF2": 163.1, "r²SCAN-D4": 148.4, "r²SCAN+rVV10": 169.1, "PBE0-D4": 147.9, "range": "21.2 kJ/mol, 13% of their mean size"}, "enthalpy_at_298_K_kJ_per_mol_guessed_as_2RT_less": {"rev-vdW-DF2": 158.1, "r²SCAN-D4": 143.5, "r²SCAN+rVV10": 164.1, "PBE0-D4": 143.0, "range": "21.1 kJ/mol, 14% of their mean size"}}], "parts_of_the_first_static_energy_kJ_per_mol": {"parting_the_rigid_molecules_in_rev-vdW-DF2": 177.2, "their_relaxing_in_the_gas_in_rev-vdW-DF2": -14.2, "the_D4_term_of_r²SCAN-D4": 101.0, "the_D4_term_of_PBE0-D4": 166.6}, "in_rev-vdW-DF2": {"mean_bonds_Å": {"measured": {"Ta–N": 2.112}, "relaxed_crystal": {"Ta–N": 2.127}, "gas": {"Ta–N": 2.124}}, "crystal": {"density_g_per_cm3": 1.54, "short_contacts_between_molecules_Å": {"C···H": 2.54, "N···H": 2.56, "C···C": 3.34}, "space_group": "P2_1/c", "hall_symbol": "-P 2ybc", "cell_Å_and_degrees": [12.277, 13.543, 20.507, 90.0, 123.831, 90.0], "fractional_sites": "Ta 0.8054 0.5982 0.7743; N 0.8730 0.6060 0.6496; N 0.5174 0.6009 0.7049; N 0.7824 0.6396 0.6646; N 0.6064 0.5543 0.6943; N 0.9684 0.5205 0.7962; N 0.8693 0.4534 0.7743; N 0.8913 0.5889 0.8978; N 0.7622 0.5626 0.8591; N 0.8866 0.7445 0.8086; N 0.7557 0.7436 0.7812; C 0.7183 0.6954 0.5456; C 0.4082 0.5219 0.5879; C 0.0502 0.3708 0.8082; C 0.8331 0.6000 0.9822; C 0.8405 0.8830 0.8467; C 0.8341 0.6392 0.5783; C 0.3986 0.5818 0.6407; C 0.6883 0.6951 0.6017; C 0.5416 0.5052 0.6237; C 0.0785 0.4726 0.8166; C 0.9178 0.3617 0.7816; C 0.9367 0.6134 0.9721; C 0.7238 0.5696 0.9092; C 0.9407 0.8278 0.8495; C 0.7255 0.8263 0.8046; C 0.9096 0.6149 0.5430; C 0.2795 0.6249 0.6324; C 0.5796 0.7511 0.5976; C 0.6066 0.4419 0.5955; C 0.2026 0.5247 0.8411; C 0.8369 0.2708 0.7625; C 0.0731 0.6495 0.0280; C 0.5877 0.5465 0.8857; C 0.0828 0.8508 0.8890; C 0.5910 0.8420 0.7865; H 0.6637 0.7322 0.4888; H 0.3300 0.4925 0.5315; H 0.1175 0.3106 0.8203; H 0.8368 0.6133 0.0357; H 0.8517 0.9544 0.8739; H 0.8884 0.6683 0.4969; H 0.8847 0.5409 0.5157; H 0.0156 0.6152 0.5884; H 0.2729 0.6046 0.6822; H 0.1897 0.5993 0.5780; H 0.2810 0.7062 0.6304; H 0.5094 0.7753 0.5366; H 0.6171 0.8176 0.6351; H 0.5264 0.7078 0.6165; H 0.6453 0.3738 0.6308; H 0.6893 0.4793 0.5991; H 0.5350 0.4199 0.5343; H 0.2076 0.5972 0.8669; H 0.2091 0.5367 0.7901; H 0.2883 0.4806 0.8845; H 0.9011 0.2067 0.7921; H 0.7790 0.2556 0.6988; H 0.7674 0.2784 0.7800; H 0.1224 0.6080 0.0835; H 0.0725 0.7279 0.0419; H 0.1310 0.6418 0.0022; H 0.5680 0.5811 0.9267; H 0.5169 0.5735 0.8256; H 0.5729 0.4661 0.8863; H 0.1326 0.8543 0.9533; H 0.0967 0.9228 0.8693; H 0.1311 0.7933 0.8759; H 0.5478 0.9119 0.7550; H 0.5938 0.8469 0.8411; H 0.5281 0.7797 0.7513"}, "gas": {"Ta(C5H7N2)5": {"search": "The learned potential OrbMol-v2 relaxed 40 shaken starts, with any groups turned, and no other isomer tried. DFT relaxed the shape that it has in the crystal's start, and the potential's lowest. They ended within 0.3 kJ/mol.", "ligand_atoms_at_bonding_distance": "Ta has 8 N", "dipole_D": 4.19, "structure_Å": "Ta -0.131 -0.009 0.194; N 1.120 -2.696 -0.620; N 0.006 2.167 -1.857; N 1.314 -1.327 -0.703; N -0.117 0.793 -1.777; N -1.685 -1.377 -0.265; N -0.980 -1.790 0.838; N -1.348 0.922 1.709; N -1.585 1.510 0.503; N 1.402 1.282 0.793; N 1.390 0.242 1.686; C 3.048 -2.292 -1.727; C -0.046 1.299 -3.944; C -2.494 -3.335 0.394; C -2.662 2.674 2.047; C 2.735 1.823 2.474; C 2.154 -3.271 -1.235; C 0.056 2.469 -3.159; C 2.492 -1.072 -1.374; C -0.146 0.250 -3.041; C -2.616 -2.300 -0.553; C -1.437 -2.979 1.248; C -1.980 1.612 2.671; C -2.381 2.582 0.672; C 2.207 2.260 1.251; C 2.183 0.545 2.720; C 2.240 -4.760 -1.339; C 0.196 3.889 -3.604; C 3.069 0.284 -1.624; C -0.224 -1.211 -3.342; C -3.548 -2.144 -1.708; C -0.789 -3.723 2.362; C -1.865 1.244 4.113; C -2.827 3.427 -0.472; C 2.419 3.513 0.469; C 2.364 -0.384 3.873; H 3.979 -2.444 -2.269; H -0.049 1.219 -5.029; H -3.092 -4.241 0.448; H -3.277 3.428 2.533; H 3.428 2.364 3.114; H 3.139 -5.150 -0.835; H 2.289 -5.090 -2.390; H 1.355 -5.217 -0.875; H 0.254 4.554 -2.730; H -0.660 4.205 -4.222; H 1.105 4.035 -4.209; H 3.844 0.208 -2.400; H 3.547 0.690 -0.715; H 2.318 1.016 -1.952; H -0.811 -1.763 -2.598; H 0.780 -1.670 -3.352; H -0.675 -1.360 -4.334; H -3.362 -2.912 -2.475; H -3.417 -1.157 -2.172; H -4.597 -2.242 -1.388; H -1.400 -4.581 2.671; H -0.630 -3.074 3.237; H 0.197 -4.090 2.033; H -2.730 1.612 4.682; H -0.957 1.680 4.562; H -1.807 0.153 4.235; H -3.678 2.965 -1.000; H -3.146 4.418 -0.121; H -2.004 3.535 -1.193; H 3.367 3.472 -0.091; H 2.460 4.389 1.132; H 1.602 3.633 -0.257; H 1.930 0.037 4.795; H 3.430 -0.575 4.068; H 1.873 -1.345 3.667"}}}, "run_times": ["r²SCAN single point on a molecule, to choose its spin, in VASP (71 atoms): 75 s on 32 vCPUs (Intel Xeon).", "rev-vdW-DF2 relaxation of a crystal and its cell in VASP (284 atoms): 4,695 s on 32 vCPUs (Intel Xeon).", "single points on a crystal, up to r²SCAN+rVV10, in VASP (284 atoms): 1,087 s on 32 vCPUs (AMD EPYC).", "single points on a crystal, up to PBE0, in VASP (284 atoms): 12,199 s on 32 vCPUs (AMD EPYC).", "rev-vdW-DF2 single point on a molecule in its crystal's shape, in VASP (71 atoms): 182 s on 32 vCPUs (AMD EPYC).", "a search of a molecule's shapes, with the learned potential OrbMol-v2 (71 atoms): 374 s on 8 vCPUs (Intel Xeon).", "rev-vdW-DF2 relaxation of a molecule in VASP, 2 runs (71 atoms): 2,295 to 2,557 s each on 32 vCPUs (AMD EPYC).", "single points on a molecule, up to r²SCAN+rVV10, in VASP (71 atoms): 621 s on 32 vCPUs (AMD EPYC).", "single points on a molecule, up to PBE0, in VASP (71 atoms): 491 s on 32 vCPUs (AMD EPYC)."]}